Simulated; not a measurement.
{"property": "capture of carriers at a defect's level", "host": "hexagonal La₂O₃", "formula": "La2O3", "space_group": "P-3m1", "defect": "Sn on a site of La", "symbol": "Sn_La", "level": "(-2/-3)", "series": ["Capture at the levels of Sn_La in hexagonal La₂O₃", "Capture at the (-2/-3) level of Sn_La in hexagonal La₂O₃, alone and with a neighbouring defect", "Capture at the (-2/-3) level of defects on a site of La in hexagonal La₂O₃", "Capture at the (-2/-3) level of Sn on a cation's site, in several hosts"], "method": "Every value is calculated by DFT, and not measured, in our plane-wave PAW DFT code. Each is under its method's name: the screened hybrid HSE06; DD-r²SCAN, which is r²SCAN with a share of 1/ε∞ = 0.225 of unscreened exact exchange; the middle-range hybrid HISS; or plain r²SCAN, whose gap is too narrow. The cell has 120 sites, on r²SCAN's lattice, with one mean-value k-point and smooth cutoffs centred on 510 eV (HSE06 and HISS) and 540 eV (DD-r²SCAN and r²SCAN). Each charge's start came from a search of many sites, shapes and spins in r²SCAN and HSE06. HSE06 relaxed those starts. To find two states that a downhill path joins, one charge's structure is then given the other charge and relaxed. Each method relaxed both states at those spins, and followed each along the line through the minima, with closed shells kept unpolarised. Lower electronic states were searched for at both minima's structures, and not at the other points. The points take a looser SCF tolerance than the default, which moved a test's energy by under 0.2 meV. Where the carrier leaves its orbital on the defect, the difference of the two curves is extended as a straight line. Levels have Kumagai and Oba's correction (Phys. Rev. B 89, 195205), and count from that method's own band edges. The ions beyond the cell are added, as a second vibration that a point charge displaces, to the relaxation energies, Huang–Rhys factors, light, barriers and cross-sections. Cross-sections follow Alkauskas, Yan and Van de Walle (Phys. Rev. B 90, 075202), on each method's anharmonic curves. All take HSE06's electron–phonon coupling with the bands within 26 meV of the edge, uncorrected for the cell's charge, and a point charge's Sommerfeld factor at HSE06's harmonic mean mass. That analysis is by our own code. There is no spin–orbit coupling, dispersion term, vibrational entropy or narrowing of the gap by vibrations.", "lab_check": {"result": "This kind missed most of the marks that were set before it was compared with measurements. Only its levels passed. The figures are HSE06's, mostly for Si, Ge and GaN, and no gate oxide or silicon nitride was checked.", "levels": "Passed in HSE06 and DD-r²SCAN, and missed in the other two. 55 of 57 were found, and missed by 0.13 eV on average (10% of the gap), and by up to 0.67. DD-r²SCAN's missed by 0.13, HISS's by 0.18 and r²SCAN's by 0.28. Differences within a host missed by 0.14 eV, which is 90% of their mean size, though those over 0.2 eV had the right sign in 93% of pairs. The only three in oxides (Ga₂O₃ and ZnO) were all about 0.4 eV too shallow (34 to 71% of their depth). HSE06's gaps of GaN and AlN are 8% too narrow, and the other hybrids' 5 to 16% too wide. Oxides' gaps may be further off.", "relaxation_energies": "Missed. 20 were too large by 0.17 eV on average (53% of the measured mean), as an offset and not a factor, and the other hybrids' were larger still. In GaN about 0.07 eV of that comes from how the measured ones are defined. Changes within a host were good to 28%, and those over 0.1 eV had the right sign in 96% of pairs. Ten phonon energies were 37% too low, largely as they leave out the ions beyond the cell.", "light": "Missed. All 16 energies were too low, by 0.45 eV on average (17%; DD-r²SCAN's missed by 12% and HISS's by 11%) and by up to 1.3 in ZnO, though changes over 0.2 eV within a host all had the right sign. Ten widths in GaN were within 11% on average, but their order was unreliable.", "cross_sections": "Missed badly. 30 of 44 got a value. The 16 that release under three times their relaxation energy were off by a median factor of 10, and by up to 10⁵. The other 14 were off by a median factor of about 6,000, and by up to 10¹⁰ or more, nearly all too low, as were all 7 at attractive centres.", "barriers": "Missed. The cross-sections' own had a value for only 11, which missed by 0.02 eV on average, or as much as their size. Of the 16 classical barriers on the curves, 8 were under 0.1 eV, and the rest were 0.12 to 2.3 eV. So a high barrier or a small cross-section here doesn't show that the real capture is slow."}, "known_error": "A random sample, of 69 levels of 25 defects, was repeated in HSE06 in a cell about twice as large, at one k-point. In gaps over 2 eV the levels moved by 0.3% of the gap on average, the relaxation energies by 1.5% of their mean and the barriers by 5% of theirs. In narrower gaps those were 1.3%, 7% and 27%, the last mostly in a few cases. Cross-sections typically moved under twofold, but at worst by over 10⁵ (in Ge). By the later, fuller set of those repeats, about one in nine distances between the minima, and one in seven Huang–Rhys factors, moved by 10% or more. Searching 26 crossings in all coordinates changed their barriers by about 20% of their mean, and lowered 5 by over 0.1 eV. In a small cell, VASP's HSE06 repeated 172 sums of the two relaxation energies to 0.3% of their mean in the wider gaps, and to 0.5% in the narrower. In one more it ended in another electronic state, and was 55% higher. A barrier that rests on an extended curve is rough. Searching 47 defects again, with three times the random moves, found a state that was over 0.1 eV lower at 5 of their 154 stable charges (3%), all in oxides.", "definitions": "Q is the mass-weighted distance along the straight line from the higher charge's minimum (x = 0) to the lower's (x = 1). A charge's relaxation energy is its energy at the other's structure above its own minimum. Its phonon energy is from the cell's curvature along Q about that minimum, and its Huang–Rhys factor counts the phonons in its relaxation. A barrier on the curves is the least classical energy at which the two states meet, with the carrier at its band's edge. Tunnelling or a crossing off the line can make a real activation energy far lower, and a repulsive centre's field adds to it. Marcus's is (released − λ)²/4λ, for the mean relaxation energy λ, where the two are within twofold. A capture is inverted if it releases more than the final charge's relaxation energy. Light's energies are vertical ones, between the level and that band's edge. They're given where they lie in the gap and both charges keep the carrier on the defect, and don't show that it glows. A width is at half height, for a Gaussian. It takes one vibration along the line for all those in the cell, and so is narrower than they would give wherever soft and stiff ones both take part. A cross-section is for direct capture by many phonons alone, into one final structure, and is the coefficient over √(3kT/m), with the density-of-states mass. It leaves out capture through excited or hydrogen-like states, other vibrations, Auger capture and light, so a real one can be far larger. The carrier is taken to be in its band, though many oxides trap holes by themselves. A host's atom between the sites, with an empty site beside it, has sometimes just swung aside by about 1 Å, with its bonds whole. A small v is a vacancy.", "notes_with_values_in_HSE06_unless_they_name_another_method": ["In this host HSE06 traps a hole with no defect, about 0.29 eV from its band's edge. So a defect binds one only by as much as its level is deeper than that.", "Some of these results are doubtful; see the notes after them."], "band_gap_eV": {"HSE06": 5.24, "DD-r²SCAN": 6.03, "HISS": 5.89, "r²SCAN": 4.23}, "level_above_valence_band_eV": {"HSE06": 4.21, "DD-r²SCAN": 4.76, "HISS": 4.82, "r²SCAN": 3.57}, "distance_between_the_minima_u½Å": {"HSE06": 4.12, "DD-r²SCAN": 4.01, "HISS": 4.06, "r²SCAN": 4.08}, "longest_move_of_an_atom_Å": {"HSE06": 0.24, "DD-r²SCAN": 0.23, "HISS": 0.23, "r²SCAN": 0.25}, "part_of_each_relaxation_energy_from_ions_beyond_the_cell_eV": 0.31, "states": [{"charge": -2, "net_spin_μB": 1, "structure_in_HSE06": "One Sn lies 0.58 Å from a 7-fold site of La, with 3 O at 2.28 to 2.30 Å. Of the host's other atoms, these have drawn together: O–La from 3.68 to 2.58 Å.", "relaxation_energy_eV": {"HSE06": 0.92, "DD-r²SCAN": 0.94, "HISS": 0.97, "r²SCAN": 0.86}, "phonon_energy_meV": {"HSE06": 17, "DD-r²SCAN": 18, "HISS": 18, "r²SCAN": 16}, "Huang_Rhys_factor": {"HSE06": 41.0, "DD-r²SCAN": 40.0, "HISS": 41.0, "r²SCAN": 39.0}}, {"charge": -3, "net_spin_μB": 0, "structure_in_HSE06": "One Sn lies 0.80 Å from a 7-fold site of La, with 3 O at 2.29 to 2.37 Å. Of the host's other atoms, these have drawn together: O–La from 3.68 to 2.53 Å.", "relaxation_energy_eV": {"HSE06": 0.99, "DD-r²SCAN": 1.02, "HISS": 1.05, "r²SCAN": 0.89}, "phonon_energy_meV": {"HSE06": 19, "DD-r²SCAN": 20, "HISS": 20, "r²SCAN": 19}, "Huang_Rhys_factor": {"HSE06": 40.0, "DD-r²SCAN": 40.0, "HISS": 41.0, "r²SCAN": 36.0}}], "electron_capture": {"reaction": "Sn_La(-2) + e⁻ → Sn_La(-3)", "centre": "repulsive", "energy_released_eV": {"HSE06": 1.03, "DD-r²SCAN": 1.27, "HISS": 1.07, "r²SCAN": 0.66}, "barrier_on_the_curves_eV": {"HSE06": 0.0, "DD-r²SCAN": 0.02, "HISS": 0.0, "r²SCAN": 0.02}, "Marcus's_barrier_eV": {"HSE06": 0.0, "DD-r²SCAN": 0.02, "HISS": 0.0, "r²SCAN": 0.01}, "emitted_light_eV": {"DD-r²SCAN": 0.25}, "absorbed_light_that_frees_the_carrier_eV": {"HSE06": 1.95, "DD-r²SCAN": 2.21, "HISS": 2.03, "r²SCAN": 1.52}, "direct_multiphonon_cross_section_at_300_K_cm²": {"HSE06": 2.8e-17, "DD-r²SCAN": 1.8e-17, "HISS": 2.6e-17, "r²SCAN": 1.3e-17}, "its_range_among_the_hybrids_in_decades": 0.2, "in_HSE06": {"coupling_eV_per_u½Å": 0.013, "coupling_taken_at": "Sn_La(-3)", "Sommerfeld_factor_at_300_K": 0.0037, "coefficient_at_300_K_cm³_per_s": 3.2e-10, "cross_section_cm²": {"150 K": 6.3e-18, "450 K": 5e-17}, "its_activation_energy_near_300_K_eV": 0.04}}, "hole_capture": {"reaction": "Sn_La(-3) + h⁺ → Sn_La(-2)", "centre": "attractive", "energy_released_eV": {"HSE06": 4.21, "DD-r²SCAN": 4.76, "HISS": 4.82, "r²SCAN": 3.57}, "barrier_rests_on_an_extended_curve_in": "r²SCAN", "barrier_on_the_curves_eV": {"HSE06": "over 2.5", "DD-r²SCAN": "over 2.5", "HISS": "over 2.5", "r²SCAN": "over 2.5"}, "Marcus's_barrier_eV": {"HSE06": "over 2.5", "DD-r²SCAN": "over 2.5", "HISS": "over 2.5", "r²SCAN": 2.06}, "emitted_light_eV": {"HSE06": 3.29, "DD-r²SCAN": 3.82, "HISS": 3.86, "r²SCAN": 2.71}, "its_width_at_0_K_eV": {"HSE06": 0.4, "DD-r²SCAN": 0.41, "HISS": 0.41, "r²SCAN": 0.39}, "absorbed_light_that_frees_the_carrier_eV": {"HSE06": 5.2, "DD-r²SCAN": 5.78, "HISS": 5.88}, "doubts_on_the_cross_section": "In HSE06 the capture releases over three times its relaxation energy, where one vibration gives far too little, and other routes usually take over. An attractive centre often captures much faster through its hydrogen-like states.", "direct_multiphonon_cross_section_at_300_K_cm²": {"HSE06": "under 1e-24", "DD-r²SCAN": "under 1e-24", "HISS": "under 1e-24", "r²SCAN": "under 1e-24"}, "in_HSE06": {"coupling_eV_per_u½Å": 0.0063, "coupling_taken_at": "Sn_La(-2)", "Sommerfeld_factor_at_300_K": 25.0}}, "agreement_between_methods": {"the_level_lies": {"in the gap's upper half": "HSE06, DD-r²SCAN, HISS and r²SCAN"}, "the_lower_barrier_on_the_curves_is": {"the electron's": "HSE06, DD-r²SCAN, HISS and r²SCAN"}, "the_electron's_capture_is": {"inverted": "HSE06, DD-r²SCAN and HISS", "not inverted": "r²SCAN"}, "the_hole's_capture_is": {"inverted": "HSE06, DD-r²SCAN, HISS and r²SCAN"}, "range_of_λ_among_the_hybrids_as_percent_of_its_mean": 5}, "atoms_in_HSE06": {"orbital_that_takes_the_carrier": "By Löwdin's projections at x = 0.5 and one k-point, which can make like atoms differ, it has 43% on Sn1 (mostly p), 8% on La4 (mostly d) and 8% on La3 (mostly d), and 2% on the half of the atoms that is furthest from the defect.", "bonds_and_near_distances_that_change_most_Å_from_-2_to_-3": ["La4–O12 2.682 → 2.841", "O8–La1 2.871 → 3.002", "La3–O10 3.050 → 3.177", "La3–O11 2.677 → 2.801", "La2–O9 2.870 → 2.986", "O1–La5 2.690 → 2.581"], "columns": "atom | place at x = 0, in Å from the defect's middle | move to x = 1, in Å | moments at x = 0 and 1, in μB | Bader charges likewise", "nearest_atoms": ["Sn1 | 0.00 0.00 0.00 | -0.18 -0.11 -0.11 | 0.37 0.00 | 0.82 0.32", "O1 | -1.57 -0.93 1.36 | -0.09 -0.06 0.03 | 0.02 0.00 | -1.44 -1.44", "O2 | -1.61 1.54 -0.59 | -0.13 0.10 0.08 | 0.06 0.00 | -1.41 -1.40", "O3 | 0.53 -2.16 -0.60 | 0.03 -0.15 0.09 | 0.06 0.00 | -1.41 -1.40", "O4 | 2.58 1.48 -0.80 | 0.04 0.03 -0.03 | 0.00 0.00 | -1.39 -1.38", "O5 | 2.77 -1.06 1.61 | 0.07 0.03 -0.01 | 0.01 0.00 | -1.45 -1.45", "O6 | 0.49 2.96 1.60 | 0.05 0.04 0.01 | 0.01 0.00 | -1.45 -1.45", "O7 | 0.55 0.32 -3.42 | 0.03 0.03 -0.03 | 0.03 0.00 | -1.42 -1.42", "La1 | -3.49 0.24 -0.02 | -0.02 -0.05 -0.02 | 0.04 0.00 | 2.11 2.08", "La2 | -1.53 -3.16 -0.02 | -0.04 0.00 -0.01 | 0.04 0.00 | 2.11 2.08", "La3 | -1.51 1.42 -3.04 | 0.01 -0.05 0.10 | 0.08 0.00 | 2.10 2.05", "La4 | 0.48 -2.01 -3.04 | -0.04 0.05 0.10 | 0.08 0.00 | 2.10 2.05", "O8 | -3.49 2.61 1.60 | -0.07 0.05 0.06 | 0.00 0.00 | -1.47 -1.47", "O9 | 0.54 -4.36 1.56 | 0.01 -0.10 0.06 | 0.00 0.00 | -1.47 -1.47", "La5 | -3.41 -2.00 3.01 | 0.01 0.00 0.00 | 0.00 0.00 | 2.12 2.12", "O10 | 0.50 2.91 -4.78 | 0.03 0.04 -0.02 | 0.00 0.00 | -1.45 -1.45", "O11 | -3.40 2.53 -4.57 | -0.03 0.02 -0.01 | 0.00 0.00 | -1.47 -1.48", "O12 | 0.49 -4.21 -4.57 | -0.01 -0.06 -0.03 | 0.00 0.00 | -1.47 -1.48"]}, "curves_in_HSE06": {"columns": "x | Q in u½Å | the cell's energy in eV above its own minimum, of Sn_La(-2) | of Sn_La(-3). Brackets mark a point that the curve leaves out, as one charge's electrons are changing their state there or before it, and a dash one that wasn't obtained.", "points": ["-2.98 | -12.28 | 3.368 | –", "-1.71 | -7.05 | 1.180 | –", "-1.03 | -4.25 | 0.562 | (2.051)", "-0.48 | -1.97 | 0.132 | 1.360", "0.00 | 0.00 | 0.000 | 0.685", "0.25 | 1.03 | 0.037 | 0.398", "0.50 | 2.06 | 0.151 | 0.182", "0.75 | 3.09 | 0.343 | 0.047", "1.00 | 4.12 | 0.612 | 0.000", "1.44 | 5.92 | 1.266 | 0.147", "1.88 | 7.74 | 2.172 | 0.605", "2.32 | 9.59 | 3.369 | 1.401", "2.80 | 11.54 | 4.947 | 2.598"]}, "host_crystal": {"primitive_cell_Å": ["3.9352 0.0000 0.0000", "-1.9676 3.4080 0.0000", "0.0000 0.0000 6.1270"], "supercell_matrix": [[2, 4, 0], [2, -2, 0], [-1, -2, -2]], "nearest_image_Å": 13.6, "means_over_directions_in_r²SCAN": {"optical_permittivity": 4.45, "static_permittivity": 26.2, "mean_longitudinal_optical_phonon_meV": 64}, "masses_of_one_band_and_valley_in_HSE06": {"electron": {"density_of_states": 1.0, "harmonic_mean": 1.0}, "hole": {"density_of_states": 2.3, "harmonic_mean": 1.9}}}, "notes_on_the_results": {"notes_with_values_in_HSE06_unless_they_name_another_method": ["Sn_La(-2) is never the lowest charge (a negative U), by at least 0.37 eV: -1 and -3 are equal at 4.58 eV from the valence band's edge.", "The search for starts, in HSE06 or r²SCAN, met a state well under its own lowest Sn_La(-3), at this charge or another, in which the host had rearranged further or another defect had formed. That state wasn't taken as a start."]}, "run_times": ["HSE06 relaxation and search for lower electronic states in our DFT code, 3 runs (120 atoms): 22 to 30 s each on one H100.", "HSE06 in our DFT code: both charges' relaxations, the points of both curves, and the searches for lower electronic states (120 atoms): 162 s on one H100.", "HSE06 relaxation of the perfect supercell, and band edges in the primitive cell, in our DFT code (120 atoms): 19 s on one H200.", "HSE06 electron–phonon couplings with the band edges in our DFT code (120 atoms): 204 s on one H100.", "DD-r²SCAN in our DFT code: both charges' relaxations, the points of both curves, and the searches for lower electronic states (120 atoms): 218 s on one H100.", "DD-r²SCAN relaxation of the perfect supercell, and band edges in the primitive cell, in our DFT code (120 atoms): 19 s on one H200.", "HISS in our DFT code: both charges' relaxations, the points of both curves, and the searches for lower electronic states (120 atoms): 217 s on one H100.", "HISS relaxation of the perfect supercell, and band edges in the primitive cell, in our DFT code (120 atoms): 31 s on one H200.", "r²SCAN in our DFT code: both charges' relaxations, the points of both curves, and the searches for lower electronic states (120 atoms): 1,198 s on 32 vCPUs (AMD EPYC 9755).", "r²SCAN relaxation of the perfect supercell, and band edges in the primitive cell, in our DFT code (120 atoms): 18 s on 32 vCPUs (AMD EPYC)."]}